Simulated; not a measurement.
{"formula": "Nb2PS10", "space_group": "P2_12_12", "property": "vacancy", "of": {"defect": "Nb vacancy", "site": ["Nb", "4c", 0.2093, 0.748, 0.4314], "charge": 0}, "method": {"name": "r²SCAN+rVV10 supercell, relaxed in a fixed cell", "program": "dft", "known_error": "In 25 pure metals the vacancy's energy was 0.3 eV from the measured one on average and up to 1.1 eV off, and five vacancies other than O's in compounds with a gap were 0.2 to 1.1 eV too low; no alloy or metallic compound was checked, and of magnetic compounds only two oxides, whose O vacancies were 0.3 and 0.9 eV too high."}, "notes": ["It is in a supercell of 104 atoms that repeats every 14.4 Å.", "In the compound the chemical potential of Nb is at most its element's, and wherever it is lower, the vacancy costs less by as much.", "Only the neutral defect was calculated, though in a crystal with a gap a charged one may cost less.", "An element's sites are numbered in the order in which the structure lists them.", "The remaining notes are on the crystal's structure and ground state.", "The gap in r²SCAN+rVV10 is typically 20 to 30% too narrow, by our tests."], "structure": {"cell": {"a": 12.991, "b": 13.84, "c": 7.195}, "sites": [["Nb", "4c", 0.0827, 0.2457, 0.4394], ["Nb", "4c", 0.2093, 0.748, 0.4314], ["P", "4c", 0.0571, 0.6539, 0.1226], ["S", "4c", 0.0601, 0.6187, 0.3997], ["S", "4c", 0.0663, 0.8128, 0.6464], ["S", "4c", 0.0655, 0.8765, 0.3901], ["S", "4c", 0.0716, 0.5327, 0.9455], ["S", "4c", 0.0736, 0.2718, 0.0804], ["S", "4c", 0.1508, 0.357, 0.6815], ["S", "4c", 0.1704, 0.1074, 0.596], ["S", "4c", 0.1902, 0.7238, 0.0713], ["S", "4c", 0.2001, 0.3869, 0.4196], ["S", "4c", 0.2211, 0.1325, 0.3328]], "relaxed_in": "r²SCAN+rVV10", "starting_structure": "a measured one from the Crystallography Open Database"}, "values": {"formation_energy_with_its_atom_put_in_its_element_eV": 5.77, "the_same_with_no_atom_moved_eV": 6.25, "element_as": "bcc Nb (space group Im-3m)", "change_of_net_moment_muB": 1.0}, "ground_state": {"method": "r²SCAN+rVV10", "program": "dft", "energy_above_hull_meV_per_atom": 0, "magnetic_order": "none"}, "notes_on_the_results": {"notes": ["Of the sites that DFT relaxed, the cheapest is Nb2.", "Relaxing moves the nearest atoms: 8 S by between 0.18 Å inwards and 0.41 Å outwards; 1 Nb by 0.05 Å outwards.", "Some of its spins oppose each other, with up to 0.3 μB on one atom. The crystal's gap in r²SCAN+rVV10 is 1.65 eV, and the vacancy leaves 3.0 empty states in it, about 0.5 eV above the valence band, and 2.0 empty states in it, about 1.2 eV above the valence band.", "A learned potential (PET-OMat) gave DFT its first guesses, and found no other low minimum by pushing the atoms around this vacancy. From the undistorted crystal, DFT reached the same energy. 20 further starting structures for DFT had a new bond or two between the vacancy's anions, or one anion moved into the empty site. Those gave no clearly lower form. Also relaxed: Nb1 from its first guess, 0.08 eV higher (its largest move is S's 0.27 Å); Nb1 from a starting structure with bonded anions, 0.14 eV higher (its largest move is S's 0.25 Å); Nb2 from a starting structure with an anion in the empty site, 0.21 eV higher (its largest move is S's 2.40 Å and its shortest new contact is S–S at 2.16 Å); Nb1 from a starting structure with an anion in the empty site, 0.23 eV higher; Nb1 from a starting structure with bonded anions, 0.26 eV higher; Nb2 from a starting structure with bonded anions, 0.29 eV higher; Nb1 from a starting structure with an anion in the empty site, 0.81 eV higher; Nb2 from a starting structure with an anion in the empty site, 0.82 eV higher; Nb1 from a starting structure with an anion in the empty site, 1.31 eV higher; Nb2 from a starting structure with an anion in the empty site, 1.49 eV higher. A hybrid might put the form with bonded anions lowest, since a functional without exact exchange favours holes that are spread out. HSE with 34.5% exact exchange and spin–orbit coupling puts the Te–Te pair of CdTe's Cd vacancy 0.52 eV under the tetrahedral form (Kavanagh et al., arXiv:2103.00984)."]}, "run_times": {"this_property": ["The learned potential PET-OMat, relaxations of a supercell with a vacancy (103 atoms, 2 defect positions): 2.5 min on 16 vCPUs (AMD EPYC).", "r²SCAN+rVV10 relaxation in a fixed cell, 47 runs (3 k-points): from 44 s (104 atoms, 7 steps) to 4.2 min (103 atoms, 36 steps) on 16 vCPUs (AMD EPYC), summing to 90 min.", "r²SCAN+rVV10 single point, 52 runs: from 19 s (52 atoms, 16 k-points) to 1.8 min (103 atoms, 2×2×2 k-mesh, spin-polarised) on 16 vCPUs (AMD EPYC), summing to 47 min.", "r²SCAN+rVV10 single point (52 atoms, 6 k-points): 19 s on 4 vCPUs (AMD EPYC).", "Together these used 37 vCPU-hours.", "Its runs, timed or not, include those on the perfect crystal, but not any shared ones behind its element's energy."]}}